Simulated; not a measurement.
{"formula": "LaBiO2Cl2", "space_group": "P4mm", "property": "orbital make-up of the electronic states", "method": {"name": "r²SCAN, with Löwdin's projections of the states", "program": "our DFT code", "known_error": "In our tests on 61 crystals, our DFT code and VASP agreed within 0.05 eV on a centre and 1 point on a share nine times in ten, but another choice of orbitals often changes a share by 10 to 60% of itself, and typically moves a centre by 0.1 eV, or by 0.3 for an early metal's d and 0.7 for a metal's p."}, "notes": ["Our DFT code projects the states on free atoms' orbitals, made orthogonal by Löwdin's method, and our own script averages over energy, so counts and shares are approximate.", "A shell's centre is the mean energy of the middle 80% of its filled states, over all its element's atoms, and its marks are the means around their 10% and 90% points. Its count includes its share of the bonds, so a formally empty shell has one too.", "What a shell has below the lowest energy that is counted, as in the 2s bands of N, O and F, is left out, so its count can be short.", "Energies are from the valence-band top, and states are counted down to −12 eV, or −17 for Bi 6s. A shell may have gaps between its marks, so its centre is a mean and needn't be a level. Weight in a distant band can pull a mark far out, and the centre too.", "The shares of the highest filled and the lowest empty state are means over any states that are degenerate with them. Those within 0.3 eV can differ, since a flatter band nearby can outweigh that state.", "The rest of the states lies in shells that aren't named, such as most elements' outer s, or in no orbital, as between the atoms. Most metals' empty p shells aren't projected on, so their neighbours' counts and shares take in part of that weight.", "The d shell of La is wide enough to take in part of the neighbours' states, so its weight in the filled states can be too high.", "The f shell of La is empty in the free atom, so its count is mixed in from other states, and its weight in the filled states depends much on the projection.", "These states are calculated without spin–orbit coupling, which would split Bi 6p.", "The remaining notes are on the crystal's structure and ground state.", "With spin–orbit coupling a gap in r²SCAN is usually too narrow, so it needn't be nearer the real one than the gap without."], "values": {"filled_shells": {"La 5d": {"electrons_per_atom": 1.2, "centre_eV": -2.36, "lower_mark_eV": -3.8, "upper_mark_eV": -0.9}, "La 4f": {"electrons_per_atom": 0.2, "centre_eV": -1.47, "lower_mark_eV": -3.1, "upper_mark_eV": -0.4}, "Bi 6s": {"electrons_per_atom": 1.8, "centre_eV": -7.91, "lower_mark_eV": -9.6, "upper_mark_eV": -0.9}, "Bi 6p": {"electrons_per_atom": 1.3, "centre_eV": -2.97, "lower_mark_eV": -3.9, "upper_mark_eV": -0.9}, "O 2p": {"electrons_per_atom": 4.9, "centre_eV": -1.74, "lower_mark_eV": -4.0, "upper_mark_eV": -0.6}, "Cl 3p": {"electrons_per_atom": 5.5, "centre_eV": -1.66, "lower_mark_eV": -3.1, "upper_mark_eV": -0.6}}, "shares_within_0.3_eV_of_the_valence_band_top_percent": {"O 2p": 41, "Cl 3p": 39, "Bi 6s": 12, "Bi 6p": 4, "La 4f": 2, "La 5d": 1, "the rest": 1}, "shares_within_0.3_eV_of_the_conduction_band_bottom_percent": {"Bi 6p": 81, "Cl 3p": 3, "O 2p": 1, "Bi 6s": 1, "La 5d": 1, "the rest": 13}, "shares_of_the_highest_filled_state_percent": {"O 2p": 41, "Cl 3p": 36, "Bi 6s": 16, "Bi 6p": 4, "La 4f": 2, "La 5d": 1, "the rest": 2}, "shares_of_the_lowest_empty_state_percent": {"Bi 6p": 84, "Cl 3p": 1, "La 5d": 1, "Bi 6s": 1, "the rest": 14}}, "structure": {"cell": {"a": 4.016, "c": 7.152}, "sites": [["La", "1a", 0, 0, 0], ["Bi", "1b", 0.5, 0.5, 0.3457], ["O", "2c", 0.5, 0, 0.1871], ["Cl", "1a", 0, 0, 0.5603], ["Cl", "1b", 0.5, 0.5, 0.8362]], "relaxed_in": "r²SCAN", "starting_structure": "a calculated one from the Open Quantum Materials Database"}, "ground_state": {"method": "r²SCAN", "program": "our DFT code", "energy_above_hull_meV_per_atom": 30, "magnetic_order": "none"}, "notes_on_the_results": {"notes": ["The remaining notes are on the crystal's structure and ground state.", "The crystal lies 30 meV per atom above another structure of this formula, one from our own calculations in space group Imma.", "Without spin–orbit coupling, a wide gap in r²SCAN of an oxide of Bi is typically within about 10% of the measured edge of absorption."]}, "run_times": {"this_property": ["Our DFT code, r²SCAN single point with density of states (6 atoms, 144 k-points, 1,568-point k-mesh for the density of states): 41 s on 4 vCPUs (Intel Xeon)."]}}